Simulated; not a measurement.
{"formula": "CaCuO(AsO4)", "space_group": "P2_12_12_1", "property": "orbital make-up of the electronic states", "method": {"name": "r²SCAN, with Löwdin's projections of the states", "program": "our DFT code", "known_error": "In our tests on 61 crystals, our DFT code and VASP agreed within 0.05 eV on a centre and 1 point on a share nine times in ten, but another choice of orbitals often changes a share by 10 to 60% of itself, and typically moves a centre by 0.1 eV, or by 0.3 for an early metal's d and 0.7 for a metal's p."}, "notes": ["Our DFT code projects the states on free atoms' orbitals, made orthogonal by Löwdin's method, and our own script averages over energy, so counts and shares are approximate.", "A shell's centre is the mean energy of the middle 80% of its filled states, over all its element's atoms, and its marks are the means around their 10% and 90% points. Its count includes its share of the bonds, so a formally empty shell has one too.", "What a shell has below the lowest energy that is counted, as in the 2s bands of N, O and F, is left out, so its count can be short.", "Energies are from the valence-band top, and states are counted down to −12 eV, or −17 for As 4s. A shell may have gaps between its marks, so its centre is a mean and needn't be a level. Weight in a distant band can pull a mark far out, and the centre too.", "The shares of the highest filled and the lowest empty state are means over any states that are degenerate with them. Those within 0.3 eV can differ, since a flatter band nearby can outweigh that state.", "The rest of the states lies in shells that aren't named, such as most elements' outer s, or in no orbital, as between the atoms. Most metals' empty p shells aren't projected on, so their neighbours' counts and shares take in part of that weight.", "The empty d shell of Ca is projected on for the shares, and not for the counts.", "The d shell of Ca is wide enough to take in part of the neighbours' states, so its weight in the filled states can be too high.", "The remaining notes are on the crystal's structure and ground state.", "In our tests on oxides and fluorides of Cu or Ag that is beyond divalent, the gap in r²SCAN was typically 45 to 65% narrower than HSE06's, which may itself be too wide."], "values": {"filled_shells": {"Cu 3d": {"electrons_per_atom": 9.0, "centre_eV": -2.85, "lower_mark_eV": -5.4, "upper_mark_eV": -0.8}, "As 4s": {"electrons_per_atom": 0.5, "centre_eV": -8.77, "lower_mark_eV": -9.3, "upper_mark_eV": -6.2}, "As 4p": {"electrons_per_atom": 1.2, "centre_eV": -5.06, "lower_mark_eV": -6.7, "upper_mark_eV": -2.9}, "O 2p": {"electrons_per_atom": 5.0, "centre_eV": -2.91, "lower_mark_eV": -6.2, "upper_mark_eV": -0.9}}, "shares_within_0.3_eV_of_the_valence_band_top_percent": {"O 2p": 66, "Cu 3d": 29, "Ca 3d": 2, "the rest": 2}, "shares_within_0.3_eV_of_the_conduction_band_bottom_percent": {"O 2p": 53, "Cu 3d": 38, "As 4p": 1, "Ca 3d": 1, "the rest": 7}, "shares_of_the_highest_filled_state_percent": {"O 2p": 66, "Cu 3d": 30, "Ca 3d": 2, "the rest": 2}, "shares_of_the_lowest_empty_state_percent": {"O 2p": 51, "Cu 3d": 41, "As 4p": 1, "Ca 3d": 1, "the rest": 7}}, "structure": {"cell": {"a": 5.605, "b": 7.595, "c": 9.42}, "sites": [["Ca", "4a", 0.0187, 0.2069, 0.1702], ["Cu", "4a", 0.2481, 0.7498, 1], ["As", "4a", 0.0182, 0.5564, 0.695], ["O", "4a", 0.0019, 0.1394, 0.4171], ["O", "4a", 0.0022, 0.3538, 0.6027], ["O", "4a", 0.0803, 0.7128, 0.5753], ["O", "4a", 0.2456, 0.4606, 0.3022], ["O", "4a", 0.2476, 0.9308, 0.2314]], "relaxed_in": "r²SCAN", "starting_structure": "a calculated one from the Alexandria database"}, "ground_state": {"method": "r²SCAN", "program": "our DFT code", "energy_above_hull_meV_per_atom": 71, "magnetic_order": "none"}, "run_times": {"this_property": ["Our DFT code, r²SCAN single point with density of states, 2 runs (32 atoms, 60 k-points, 480-point k-mesh for the density of states): 1.9 to 2.3 min each on 16 vCPUs (AMD EPYC).", "Of these, the runs added for the analysis of the shells (methods run: r²SCAN) used 30 vCPU-minutes.", "Of these, the runs added for the analysis of the band edges (methods run: r²SCAN) used 37 vCPU-minutes.", "A calculation may also rest on runs that weren't added for it."]}}